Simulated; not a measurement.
{"formula": "ZrCuGa", "space_group": "P6_3/mmc", "property": "relaxed structure and formation energy", "method": {"name": "r²SCAN", "program": "dft", "known_error": "On alloys and other crystals with few anions or none in our tests, it missed measured formation enthalpies by 0.05 eV per atom and volumes by 1.5% on average. Its competing phases and elements may have used any of our builds. Put on one zero, their energies agreed within 0.13 meV per atom in nine of ten, but about one magnetic run in fifty ended in another state."}, "notes": ["A learned potential took the relaxation's first steps, and DFT finished it. No distortion of lower symmetry was looked for, except any that an order of spins or orbitals brings, so the crystal may be unstable against one.", "The hull is built from a list of measured and predicted phases of these elements, in the same method. Most of those were relaxed by a learned potential and then loosely by DFT, which in a few left the potential's cell as it was.", "In our tests the cohesive energies of 22 transition metals missed by 0.4 eV per atom on average, and a compound carries its elements' errors in proportion.", "The states at the Fermi level are averaged over about 0.1 eV.", "A crystal with this formula and space group has been made, but this one began from another, predicted structure, and needn't have the same arrangement of atoms.", "The formation energy is relative to ω-Zr (lower in r²SCAN than its usual form), fcc Cu and α-Ga."], "values": {"formation_energy_eV_per_atom": -0.396, "energy_above_hull_meV_per_atom": 115, "cohesive_energy_eV_per_atom": 4.54, "band_gap_eV": 0.0, "states_at_fermi_level_per_eV_per_atom": 0.21, "unenhanced_sommerfeld_coefficient_mJ_per_K2_per_mol_of_atoms": 0.5, "density_g_per_cm3": 7.67, "volume_Å3_per_atom": 16.19, "magnetic_order": "none", "dimensions_of_bonding": 3, "is_polar": false, "nearest_neighbours_Å": {"Zr–Cu": 2.58, "Ga–Ga": 2.82}, "neighbours": {"Zr": "5 Cu (3 at 2.58 and 2 at 2.82 Å) and 6 Ga at 2.94 Å", "Cu": "5 Zr (3 at 2.58 and 2 at 2.82 Å) and 6 Ga at 2.94 Å", "Ga": "2 Ga at 2.82 Å, 6 Zr at 2.94 Å and 6 Cu at 2.94 Å"}, "shortest_distances_of_other_pairs_Å": {"Zr–Zr": 3.82, "Cu–Cu": 3.82}, "lowest_mixture_of_other_formulas": [{"formula": "Zr2CuGa2", "space_group": "C2/m", "share_of_atoms": 0.653, "formation_energy_eV_per_atom": -0.59, "structure_is_from": "Alexandria"}, {"formula": "Zr6Cu16Ga7", "space_group": "Fm-3m", "share_of_atoms": 0.299, "formation_energy_eV_per_atom": -0.352, "structure_is_by_analogy": true}, {"formula": "Zr14Cu51", "space_group": "P-6", "share_of_atoms": 0.048, "formation_energy_eV_per_atom": -0.176, "structure_is_from": "the Materials Project"}], "energy_above_that_mixture_meV_per_atom": 103}, "structure": {"cell": {"a": 4.461, "c": 5.637}, "sites": [["Zr", "2c", "1/3", "2/3", 0.25], ["Cu", "2d", "1/3", "2/3", 0.75], ["Ga", "2a", 0, 0, 0]], "relaxed_in": "r²SCAN", "before_relaxation": {"source": "a calculated one from the Alexandria database", "space_group": "P6_3/mmc", "cell": {"a": 4.506, "c": 5.684}, "sites": [["Zr", "2c", "1/3", "2/3", 0.25], ["Cu", "2d", "1/3", "2/3", 0.75], ["Ga", "2a", 0, 0, 0]]}}, "notes_on_the_results": {"notes": ["The crystal lies 115 meV per atom above another structure of this formula, one built by analogy with a form of ZrAuGa, in space group P-6m2. That structure has a formation energy of −0.512 eV per atom and 16.5 Å³ per atom, and is listed with 6 atoms in its primitive cell. On its own mesh of k-points, that structure's gap is zero in r²SCAN.", "No lower state came from starting with parallel spins.", "Its electrons could fill whole bands, but these overlap the next by at least 1.64 eV."]}, "run_times": {"relaxation_and_ground_state": ["The learned potential PET-MAD, first guess at the structure, which DFT may not use (6 atoms): 12 s on 4 vCPUs (Intel Xeon).", "r²SCAN single point, 5 runs (6 atoms): from 8 s (100 k-points, spin-polarised) to 14 s (1,089 k-points) on 4 vCPUs (Intel Xeon), summing to 50 s.", "r²SCAN relaxation (6 atoms, 567 k-points, 4 steps): 13 s on 4 vCPUs (Intel Xeon).", "r²SCAN single point with band energies (6 atoms, 567 k-points, bands at 201 k-points): 16 s on 4 vCPUs (Intel Xeon).", "Together these used 6.1 vCPU-minutes."]}}